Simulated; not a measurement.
{"formula": "MgPd3Au3", "space_group": "P6_3/m", "property": "relaxed structure and formation energy", "method": {"name": "r²SCAN", "program": "dft", "known_error": "On alloys and other crystals with few anions or none in our tests, it missed measured formation enthalpies by 0.05 eV per atom and volumes by 1.5% on average. Its competing phases and elements may have used any of our builds. Put on one zero, their energies agreed within 0.13 meV per atom in nine of ten, but about one magnetic run in fifty ended in another state."}, "notes": ["A learned potential took the relaxation's first steps, and DFT finished it. No distortion of lower symmetry was looked for, except any that an order of spins or orbitals brings, so the crystal may be unstable against one.", "The values with spin–orbit coupling rest on a further run, with no atom moved. All the others leave it out.", "The hull is built from a list of measured and predicted phases of these elements, in the same method. Most of those were relaxed by a learned potential and then loosely by DFT, which in a few left the potential's cell as it was.", "In our tests the cohesive energies of 22 transition metals missed by 0.4 eV per atom on average, and a compound carries its elements' errors in proportion.", "The states at the Fermi level are averaged over about 0.1 eV.", "The formation energy is relative to hcp Mg, fcc Pd (ferromagnetic in r²SCAN, unlike the real metal; the moments lower that metal by about 10 meV per Pd atom) and fcc Au.", "Our list of phases has no other structure of this formula, so none was compared."], "values": {"formation_energy_eV_per_atom": -0.326, "energy_above_hull_meV_per_atom": 41, "cohesive_energy_eV_per_atom": 3.79, "band_gap_eV": 0.0, "states_at_fermi_level_per_eV_per_atom": 0.31, "unenhanced_sommerfeld_coefficient_mJ_per_K2_per_mol_of_atoms": 0.74, "density_g_per_cm3": 13.62, "volume_Å3_per_atom": 16.27, "magnetic_order": "none", "formation_energy_with_spin_orbit_eV_per_atom": -0.33, "band_gap_with_spin_orbit_eV": 0.0, "states_at_fermi_level_with_spin_orbit_per_eV_per_atom": 0.32, "dimensions_of_bonding": 3, "is_polar": false, "nearest_neighbours_Å": {"Pd–Au": 2.77, "Mg–Au": 2.78}, "neighbours": {"Mg": "3 Au at 2.78 Å and 9 Pd (3 at 2.81 and 6 at 2.87 Å) [anticuboctahedron]", "Pd": "5 Au (1 at 2.77, 1 at 2.80 and 3 at 2.82 Å), 3 Mg (1 at 2.81 and 2 at 2.87 Å) and 4 Pd at 2.86 Å [anticuboctahedron]", "Au": "5 Pd (1 at 2.77, 1 at 2.80 and 3 at 2.82 Å), 1 Mg at 2.78 Å and 6 Au (4 at 2.90 and 2 at 2.93 Å) [anticuboctahedron]"}, "lowest_mixture_of_other_formulas": [{"formula": "MgPd3Au2", "space_group": "Cmmm", "share_of_atoms": 0.454, "formation_energy_eV_per_atom": -0.414, "structure_is_by_analogy": true}, {"formula": "Pd4Au7", "space_group": "P-1", "share_of_atoms": 0.277, "formation_energy_eV_per_atom": -0.107, "structure_is_by_analogy": true}, {"formula": "Mg2Pd3Au3", "space_group": "Pmmm", "share_of_atoms": 0.269, "formation_energy_eV_per_atom": -0.554, "structure_is_from": "OQMD"}], "energy_above_that_mixture_meV_per_atom": 41}, "structure": {"cell": {"a": 7.472, "c": 4.71}, "sites": [["Mg", "2c", "1/3", "2/3", 0.25], ["Pd", "6h", 0.4732, 0.0931, 0.25], ["Au", "6h", 0.0473, 0.8009, 0.25]], "relaxed_in": "r²SCAN", "before_relaxation": {"source": "a calculated one from the Alexandria database", "space_group": "P6_3/m", "cell": {"a": 7.543, "c": 4.757}, "sites": [["Mg", "2c", "1/3", "2/3", 0.25], ["Pd", "6h", 0.474, 0.0935, 0.25], ["Au", "6h", 0.0471, 0.801, 0.25]]}}, "notes_on_the_results": {"notes": ["No lower state came from starting with parallel spins."]}, "run_times": {"relaxation_and_ground_state": ["The learned potential PET-MAD, first guess at the structure, which DFT may not use (14 atoms): 18 s on 4 vCPUs (AMD EPYC).", "r²SCAN single point, 4 runs (14 atoms): from 18 s (45 k-points, spin-polarised) to 52 s (200 k-points, spin-polarised, light settings) on 4 vCPUs (Intel Xeon), summing to 2.4 min.", "r²SCAN single point (14 atoms, 539 k-points): 12 s on 16 vCPUs (Intel Xeon).", "r²SCAN relaxation, 2 runs (14 atoms): 10 s (200 k-points, 5 steps) and 17 s (539 k-points, 4 steps) on 16 vCPUs (Intel Xeon).", "r²SCAN single point with band energies (14 atoms, 243 k-points, bands at 128 k-points): 18 s on 16 vCPUs (Intel Xeon).", "r²SCAN single point with density of states (14 atoms, 96 k-points, 768-point k-mesh for the density of states): 18 s on 16 vCPUs (Intel Xeon).", "r²SCAN+SOC single point with density of states (14 atoms, 96 k-points, 768-point k-mesh for the density of states): 58 s on 16 vCPUs (Intel Xeon).", "Together these used 46 vCPU-minutes."]}}